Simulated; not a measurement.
{"formula": "Li2PbIrO6", "space_group": "R3", "property": "refractive index and optical absorption", "method": {"name": "r²SCAN by independent particles, moved to HSE06's gap, without excitons, local fields, phonons or spin–orbit coupling", "program": "dft", "known_error": "We have no test on magnets, and in our tests on 54 other crystals with direct gaps over 1.2 eV, it missed the refractive index measured below the gap by 3% on average."}, "notes": ["Spin–orbit coupling, which is left out, may change the gap and this spectrum.", "The onsets share the error of HSE06's gap. In our one test on a magnet of a 4d or 5d metal HSE06's gap was about 2 eV wider than the measured one, and in 44 magnetic insulators of 3d metals it missed by 0.7 eV on average.", "The remaining notes are on the crystal's structure and ground state.", "The ground state's two gaps alone don't show whether spin–orbit coupling has inverted the bands.", "The magnetic orders were compared without spin–orbit coupling, which is strong on Ir, and can change which is lowest.", "r²SCAN can choose the wrong magnetic order, or give one to a crystal that really has none."], "caution": "Some of these results are doubtful; see the notes after them.", "values": {"refractive_index_at_long_wavelengths": 3.05, "electronic_permittivity": 9.29, "refractive_index_at_589_nm": 2.86, "refractive_index_at_589_nm_by_polarisation": {"across c": 3.0, "along c": 2.55}, "birefringence_at_long_wavelengths": 0.163, "birefringence_at_589_nm": 0.769, "abbe_number": null, "onset_of_direct_absorption_at_1_per_μm_eV": 1.39, "onset_above_band_gap_eV": 0.17, "onset_of_direct_absorption_at_10_per_μm_eV": 1.76, "direct_absorption_at_589_nm_per_μm": 37, "efficiency_of_an_ideal_solar_cell_0.5_μm_thick_by_direct_absorption_percent": 28.0}, "structure": {"cell": {"a": 5.198, "c": 13.856}, "sites": [["Li", "3a", 0, 0, 0], ["Li", "3a", 0, 0, 0.4979], ["Pb", "3a", 0, 0, 0.2156], ["Ir", "3a", 0, 0, 0.7064], ["O", "9b", 0.015, 0.3198, 0.7771], ["O", "9b", 0.0138, 0.7145, 0.6185]], "relaxed_in": "r²SCAN", "starting_structure": "a calculated one from the Alexandria database"}, "ground_state": {"method": "r²SCAN", "program": "dft", "energy_above_hull_meV_per_atom": 63, "magnetic_order": "antiferromagnetic", "kind_of_order_is_decided_in_this_method": false}, "notes_on_the_results": {"notes": ["Every transition is moved up by 1.02 eV, which makes the least direct gap 1.39 eV, as in HSE06. The band gap in HSE06 is 1.22 eV, and without phonons nothing is absorbed between the two.", "The transition across r²SCAN's least direct gap is weak: its Kane energy 2|p|²/m is 0.03 eV, as a mean over polarisations (0.00 across c and 0.07 along c). No transition at that point up to 3.0 eV higher has a mean Kane energy of 1 eV.", "The polarisations' onsets lie close together: their spread, from where one reaches 1 per μm to where all do, is 0.03 eV.", "Up to 8 eV, the mean ε₂, smoothed by 0.1 eV, has peaks of 12 at 2.0 eV, 11 at 3.6 eV, 4.4 at 5.1 eV and 5.4 at 7.4 eV.", "Light of 589 nm lies above the direct gap, so the index there is the real part of a complex one, which we haven't tested and which can change fast with the wavelength. The mean index doesn't rise from 656 nm to 486, where it is 4.12 and 2.74, so it has no Abbe number.", "Sunlight (AM1.5G) offers 38.8 mA/cm² above the band gap of 1.22 eV, of which a film 500 nm thick on a mirror, with no reflection at its front, absorbs 32.8 by direct transitions. With only the radiative loss of a perfect absorber with that gap, a film's efficiency would be 28.0%. That is as uncertain as the absorption near the edge.", "The shift exceeds the gap that it corrects, so the strength of the absorption near the edge is uncertain. Where that absorption is strong, the index is uncertain too, even at long wavelengths. In a magnet one shift for all transitions is crude, and those within an ion's own shell, which colour many such crystals, are missing. Its magnetic order, with its orbitals, has less symmetry than the given structure, and so adds to any difference between polarisations. Domains, or warmth, would average that part out. With Pb, spin–orbit coupling could lower the edge by anything from almost nothing to about 1.2 eV, and no value from this spectrum is corrected for that. If p, d or f levels of Pb and Ir form a band edge, spin–orbit coupling mixes them, which can brighten a weak or forbidden transition, though not one that parity forbids.", "The order of its spins splits polarisations that the given structure makes alike, so the spread of the onsets is unsure, and the birefringence may owe something to that order.", "HSE06 can hold up moments and open a false gap in a compound of a 4d or 5d metal that is really a metal, as many ruthenates and molybdates are.", "The remaining notes are on the crystal's structure and ground state.", "The magnetic order is undecided, since the states that were compared may fill their orbitals differently.", "In its magnetic order, a distortion strains the crystal by up to 0.2%, which is averaged out in the structure that is given.", "Without a U, the gap in r²SCAN of a compound with moments on an open d shell can be several times too narrow."]}, "run_times": {"this_property": ["HSE06 single point with band energies (20 atoms, 32 k-points, bands at 4 k-points, spin-polarised): 96 s on 16 vCPUs (Intel Xeon).", "r²SCAN single point with independent-particle optics (20 atoms, 192 k-points, 48-point k-mesh for the optics, 135 bands, k·p interpolation between the k-points, spin-polarised): 2.1 min on 16 vCPUs (Intel Xeon).", "r²SCAN single point with independent-particle optics (20 atoms, 192 k-points, 1 k-point for the optics, 33 empty bands, spin-polarised): 2.6 min on 16 vCPUs (Intel Xeon).", "Together these used 1.7 vCPU-hours."]}}